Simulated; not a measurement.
{"formula": "SrVO3", "space_group": "P2_1/m", "property": "refractive index and optical absorption", "method": {"name": "r²SCAN+U by independent particles, moved to HSE06's gap, without excitons, local fields, phonons or spin–orbit coupling", "program": "dft", "known_error": "We have no test on magnets, and in our tests on 54 other crystals with direct gaps over 1.2 eV, it missed the refractive index measured below the gap by 3% on average."}, "notes": ["The onsets share the error of HSE06's gap. In our tests on seven magnetic oxides of Ti or V, HSE06's gap was 0.9 to 2.2 eV wider than the measured one.", "Coordinates of k are in the reciprocal axes of the conventional cell.", "The remaining notes are on the crystal's structure and ground state.", "r²SCAN+U can choose the wrong magnetic order, or give one to a crystal that really has none.", "A U can give moments to a compound with one d electron that really has none, as it does the metal SrVO₃, and VO₂, whose ions really pair."], "caution": "Some of these results are doubtful; see the notes after them.", "values": {"refractive_index_at_long_wavelengths": 1.91, "electronic_permittivity": 3.65, "refractive_index_at_589_nm": 1.97, "refractive_index_at_589_nm_by_polarisation": {"at 5° from c": 1.87, "along b": 1.9, "nearly perpendicular to the bc plane": 2.11}, "birefringence_at_long_wavelengths": 0.2, "birefringence_at_589_nm": 0.237, "abbe_number": null, "onset_of_direct_absorption_at_1_per_μm_eV": 2.66, "onset_above_band_gap_eV": 0.1, "onset_of_direct_absorption_at_10_per_μm_eV": 4.3, "direct_absorption_at_589_nm_per_μm": 0, "efficiency_of_an_ideal_solar_cell_0.5_μm_thick_by_direct_absorption_percent": 7.4}, "structure": {"cell": {"a": 5.842, "b": 4.006, "c": 6.905, "beta": 110.38}, "sites": [["Sr", "2e", 0.0146, 0.25, 0.2623], ["V", "2e", 0.4977, 0.25, 0.8392], ["O", "2e", 0.2083, 0.25, 0.6437], ["O", "2e", 0.5169, 0.25, 0.1179], ["O", "2e", 0.7944, 0.25, 0.8356]], "relaxed_in": "r²SCAN+U (U = 1 eV on V)", "starting_structure": "a calculated one from the Open Quantum Materials Database"}, "ground_state": {"method": "r²SCAN+U", "program": "dft", "energy_above_hull_meV_per_atom": 24, "magnetic_order": "ferromagnetic", "kind_of_order_is_decided_in_this_method": false}, "notes_on_the_results": {"notes": ["Every transition is moved up by 1.43 eV, which makes the least direct gap 2.56 eV, as in HSE06. That is also its band gap.", "The transition across r²SCAN+U's least direct gap, at the zone-boundary point k = (0, 0, 0.5), is weak: its Kane energy 2|p|²/m is 0.08 eV, as a mean over polarisations. The first transition at that point whose mean Kane energy is 1 eV or more lies 1.64 eV higher.", "Some polarisation reaches 1 per μm at 2.57 eV, and at 4.50 eV all of them do, a spread of 1.93 eV. The first polarisation lies perpendicular to the bc plane and the last nearly perpendicular to the bc plane, 3° apart. In between, the strongest absorption falls back to 0.66 per μm, at 3.88 eV.", "Up to 10 eV, the mean ε₂, smoothed, has 6 peaks, of which the lowest in energy and the most prominent are 0.35 at 3.6 eV, 0.82 at 4.4 eV, 4.1 at 6.5 eV and 4.9 at 7.5 eV.", "The mean index rises by 0.0704 from 656 to 486 nm, for an Abbe number of 13.7, which doesn't count, since the crystal absorbs at or near those wavelengths.", "Sunlight (AM1.5G) offers 5.5 mA/cm² above the band gap of 2.56 eV, of which a film 500 nm thick on a mirror, with no reflection at its front, absorbs 3.6. With only the radiative loss of a perfect absorber with that gap, a film's efficiency would be 7.4%. That is as uncertain as the absorption near the edge.", "The shift exceeds the gap that it corrects, so the strength of the absorption near the edge is uncertain. Where that absorption is strong, the index is uncertain too, even at long wavelengths. In a magnet one shift for all transitions is crude, and those within an ion's own shell, which colour many such crystals, are missing.", "The remaining notes are on the crystal's structure and ground state.", "The crystal lies 24 meV per atom above another structure of this formula, one built by analogy with a form of CaVO₃, in space group Cmmm.", "Another structure of this formula, a measured one (COD 1512117) in space group Pm-3m, lies 12 meV per atom below the crystal.", "The magnetic order is undecided, since the lowest states are too close to rank with confidence.", "The gap depends on the order: in r²SCAN+U and on the same k-points, another state, with opposed spins and no net moment, has a gap that is 0.08 eV wider."]}, "run_times": {"this_property": ["HSE06 single point with band energies (10 atoms, 48 k-points, bands at 3 k-points, spin-polarised): 61 s on 16 vCPUs (AMD EPYC).", "r²SCAN+U single point with independent-particle optics, 2 runs (10 atoms, 280 k-points, spin-polarised): 24 s (1 k-point for the optics, 34 empty bands) and 2.9 min (53 empty bands) on 16 vCPUs.", "Together these used 69 vCPU-minutes."]}}